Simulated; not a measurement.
{"material": "amorphous SiO₂/largely crystalline HfO₂ with an oxide layer of 75% Mg and 25% W", "family": "dipole layers between amorphous silica and largely crystalline hafnia", "design": {"dopant": "Mg", "codopant": "W", "share": 25}, "added_cations_1e14_per_cm2": {"Mg": 5.44, "W": 1.81}, "method": "Learned potentials made this structure. NEP89 quenched the two films, and PET-MAD relaxed them, and then, with every mass set to 25 u, melted the middle of the stack at 5000 K, held it at 3200 K for 4.5 ps, cooled it to 1400 K in 9 ps and then to 100 K, and relaxed it. r²SCAN at 500 eV (PAW, Γ point, dipole correction) then relaxed it for up to 12 steps, towards 0.12 eV/Å. Atoms tagged 0 stayed where the potentials put them, and those tagged 2 moved as one body. The undoped stacks' and crystalline oxides' values were calculated beforehand in the DFT code, with the same PAW files. A threshold shift is the vacuum step of a blank, which is the same stack with a layer of HfO₂, less this stack's.", "check_against_measurements": "This method missed its check: for six elements, differences between mean shifts were 0.32 V off, where 0.25 was allowed and predicting no change gives 0.44. That supports a large change's direction, and not its size. The other quantities are unchecked. No measured shift was compared for W.", "limits": "There is no silicon channel, gate metal or fixed charge, and the layer was put at the interface by hand. The potentials have no explicit long-range electrostatics. PET-MAD's energies favour large dipoles more than r²SCAN's do, so it probably exaggerates differences between layers. The slab's free faces can set its gap. The melt's height is fixed by an assumed volume for each oxide, which the added thickness mostly repeats.", "note": "This is one small glass. Its step scatters from glass to glass by 0.6 to 1.2 V, depending on the layer, so only the mean of many is a prediction. A state's shares are as the DFT code divides it among the atoms, and another division would give other shares.", "zero_of_the_shifts": "The blank only adds HfO₂ to HfO₂, which should shift nothing, yet its vacuum step lies 0.26 ± 0.05 V from that of the stack with no layer, for an unknown cause. So the zero of these shifts is unsure by about that much, and those from the blank were mostly more negative than the measured ones. This layer's mean shift is negative from the blank and positive from the stack with no layer, so the calculation doesn't show which way it moves a threshold.", "threshold_shift_of_all_cells_V": {"mean": -0.252, "standard_error": 0.067, "cells": 127, "mean_from_the_stack_with_no_layer": 0.016}, "r2SCAN": {"vacuum_step_hafnia_less_silica_eV": -2.07, "slab_gap_eV": 2.595, "highest_filled_state_shares": {"Si": 0.04, "O": 0.95, "Hf": 0.0, "Mg": 0.02, "W": 0.0}, "lowest_empty_state_shares": {"Si": 0.0, "O": 0.39, "Hf": 0.06, "Mg": 0.0, "W": 0.54}, "threshold_shift_V": 0.562, "largest_force_left_eV_per_angstrom": 0.068, "dopants": {"Mg": {"effective_coordination_number": 3.83, "oxygen_bond_angstrom": 1.982, "share_of_its_oxygens_on_Si": 0.77, "share_of_its_oxygens_on_Hf": 0.41}, "W": {"effective_coordination_number": 4.4, "oxygen_bond_angstrom": 1.834, "share_of_its_oxygens_on_Si": 0.11, "share_of_its_oxygens_on_Hf": 0.78}}, "Si_O_Si_bridges": 41, "oxygens_on_one_Si": 14, "O_O_bonds": 0}, "structure_from_the_learned_potentials": {"cell_angstrom": [10.5, 10.5, 29.0], "elements": "Si O O O O O O Si O Si O O Si O Si Si O O O O O O O Si O Si Si Si O Si O O Si O Si O O O Si Si O O O O O O Si Si O O O O O O Si Si O O O O O Si Si O O O O Si O Si O Si O Hf Hf O Hf Hf Hf O O Hf Hf O O Hf Hf O Hf O O O O O O O Hf O Hf Hf O O O Hf O O O O O O Hf O O Hf O O O Hf O O O Hf O O O Hf O Hf O O O O O O O Hf Hf O Hf Hf O O O O O Mg O O Mg O W O O O O Mg O W Mg O Mg O O Mg", "tags": "00010101010100010110011010101001110000010110100111100011001011001011111012222121222122121121212221111221221122111111122222211221112121211221211111111111111111111111", "positions_angstrom": [[4.192, 7.309, 6.535], [10.113, 2.678, 7.211], [5.676, 0.878, 5.413], [4.282, 1.355, 20.094], [7.445, 2.252, 6.919], [4.742, 6.045, 10.121], [2.158, 2.069, 6.69], [3.689, 7.579, 13.626], [2.629, 6.923, 6.308], [1.246, 1.913, 12.876], [1.363, 6.406, 8.636], [10.495, 4.82, 10.413], [7.486, 5.762, 8.87], [6.693, 7.176, 8.756], [5.198, 10.013, 6.232], [9.073, 0.246, 9.856], [8.448, 8.192, 6.669], [7.426, 5.026, 10.324], [7.731, 4.685, 12.771], [10.499, 6.681, 6.268], [5.989, 3.708, 5.545], [5.27, 8.563, 10.442], [0.607, 6.835, 15.532], [3.377, 1.341, 7.485], [10.466, 6.185, 13.106], [1.363, 6.176, 7.008], [0.142, 10.07, 14.77], [5.959, 2.256, 6.295], [3.946, 6.269, 12.725], [1.162, 3.162, 7.371], [6.44, 9.789, 7.253], [7.122, 2.549, 11.442], [1.37, 4.906, 9.667], [0.2, 0.253, 9.746], [8.837, 1.728, 7.516], [5.156, 6.067, 6.176], [8.263, 9.516, 9.072], [6.666, 4.734, 7.915], [5.213, 7.354, 9.373], [7.513, 4.953, 14.432], [4.788, 8.552, 5.629], [7.461, 1.21, 13.722], [2.593, 4.926, 10.82], [4.737, 2.256, 7.395], [8.533, 0.334, 11.401], [1.644, 3.34, 8.927], [6.424, 5.077, 6.321], [7.233, 1.068, 12.102], [6.812, 8.328, 12.66], [2.308, 9.608, 10.712], [3.213, 5.011, 15.341], [8.926, 6.031, 8.186], [8.643, 1.626, 9.123], [3.774, 10.405, 6.901], [5.653, 9.089, 11.916], [6.789, 4.127, 11.524], [4.245, 7.67, 8.133], [7.83, 5.786, 5.821], [7.93, 8.899, 15.633], [1.404, 4.589, 6.685], [8.141, 6.378, 14.883], [0.58, 7.312, 13.99], [8.938, 6.659, 6.676], [8.978, 0.225, 6.904], [4.224, 8.919, 12.824], [2.813, 1.052, 8.983], [10.403, 2.775, 12.962], [1.8, 0.472, 10.118], [1.828, 1.565, 11.43], [4.044, 5.345, 11.374], [2.062, 7.919, 13.518], [8.029, 9.513, 7.461], [9.482, 6.708, 17.492], [9.604, 1.358, 23.16], [4.357, 9.191, 22.059], [0.858, 7.752, 23.584], [6.106, 1.356, 23.161], [0.663, 3.005, 18.243], [9.604, 6.607, 23.159], [0.728, 6.814, 19.413], [2.606, 8.075, 21.767], [7.854, 9.194, 22.062], [2.606, 6.604, 23.156], [5.861, 7.355, 17.192], [0.852, 5.312, 23.526], [0.856, 3.941, 22.058], [9.596, 10.413, 19.442], [7.85, 5.314, 23.533], [2.837, 10.302, 19.394], [6.398, 4.305, 17.813], [7.857, 2.506, 23.586], [9.492, 0.594, 15.185], [6.106, 2.827, 21.771], [7.798, 9.642, 19.946], [7.857, 7.756, 23.587], [4.355, 7.753, 23.585], [7.854, 3.944, 22.06], [0.901, 3.255, 16.15], [7.206, 0.221, 15.628], [0.951, 7.909, 17.344], [4.488, 9.239, 19.968], [2.606, 2.824, 21.766], [4.354, 2.503, 23.585], [3.958, 2.503, 18.535], [7.851, 0.065, 23.535], [9.594, 0.105, 21.575], [3.893, 2.464, 16.324], [4.294, 6.574, 19.457], [0.858, 2.503, 23.584], [2.601, 0.1, 21.574], [2.503, 5.705, 19.246], [9.579, 9.171, 17.925], [5.181, 4.227, 11.746], [4.667, 9.075, 16.816], [9.558, 1.781, 18.7], [2.343, 6.517, 17.484], [2.035, 1.58, 18.661], [0.856, 9.191, 22.058], [9.604, 8.079, 21.771], [6.101, 0.104, 21.575], [0.852, 0.062, 23.528], [4.356, 3.942, 22.058], [2.602, 5.35, 21.573], [4.516, 4.025, 19.814], [6.648, 9.818, 17.628], [6.106, 6.604, 23.16], [6.1, 5.353, 21.573], [5.948, 5.613, 19.5], [1.135, 0.396, 13.632], [0.909, 9.662, 19.894], [4.356, 0.062, 23.53], [7.607, 2.031, 16.688], [6.107, 8.077, 21.771], [6.823, 1.932, 19.169], [9.593, 5.354, 21.574], [9.5, 5.72, 19.379], [5.921, 0.097, 19.489], [9.605, 2.828, 21.771], [2.606, 1.355, 23.158], [7.848, 8.038, 17.52], [4.355, 5.311, 23.529], [5.897, 0.201, 11.823], [9.376, 4.178, 17.812], [0.705, 4.223, 19.817], [2.571, 3.975, 17.99], [9.076, 2.291, 14.336], [4.169, 7.636, 15.151], [7.677, 6.765, 19.289], [9.652, 5.487, 15.936], [2.758, 9.033, 17.781], [7.736, 3.104, 18.152], [2.392, 2.697, 13.832], [8.677, 3.989, 15.057], [6.01, 4.791, 14.863], [4.445, 0.425, 17.92], [2.378, 9.66, 12.534], [10.139, 8.725, 13.858], [2.625, 3.4, 15.53], [4.988, 6.0, 15.916], [5.345, 10.212, 15.354], [9.883, 4.646, 12.158], [1.025, 9.457, 15.927], [7.94, 4.18, 19.89], [8.172, 8.01, 13.898]]}, "structure_after_r2SCAN": {"cell_angstrom": [10.5, 10.5, 29.0], "elements": "Si O O O O O O Si O Si O O Si O Si Si O O O O O O O Si O Si Si Si O Si O O Si O Si O O O Si Si O O O O O O Si Si O O O O O O Si Si O O O O O Si Si O O O O Si O Si O Si O Hf Hf O Hf Hf Hf O O Hf Hf O O Hf Hf O Hf O O O O O O O Hf O Hf Hf O O O Hf O O O O O O Hf O O Hf O O O Hf O O O Hf O O O Hf O Hf O O O O O O O Hf Hf O Hf Hf O O O O O Mg O O Mg O W O O O O Mg O W Mg O Mg O O Mg", "tags": "00010101010100010110011010101001110000010110100111100011001011001011111012222121222122121121212221111221221122111111122222211221112121211221211111111111111111111111", "positions_angstrom": [[4.192, 7.309, 6.535], [10.113, 2.678, 7.211], [5.676, 0.878, 5.413], [4.422, 1.025, 19.826], [7.445, 2.252, 6.919], [4.776, 6.007, 10.069], [2.158, 2.069, 6.69], [3.698, 7.461, 13.468], [2.629, 6.923, 6.308], [1.282, 1.75, 12.831], [1.363, 6.406, 8.636], [10.508, 4.82, 10.427], [7.486, 5.762, 8.87], [6.693, 7.176, 8.756], [5.198, 10.013, 6.232], [9.099, 0.234, 9.821], [8.448, 8.192, 6.669], [7.458, 4.999, 10.318], [7.62, 4.764, 12.774], [10.499, 6.681, 6.268], [5.989, 3.708, 5.545], [5.266, 8.571, 10.414], [0.79, 6.585, 15.29], [3.377, 1.341, 7.485], [10.144, 6.166, 13.052], [1.363, 6.176, 7.008], [0.238, 9.874, 14.687], [5.959, 2.256, 6.295], [4.078, 6.148, 12.645], [1.162, 3.162, 7.371], [6.44, 9.789, 7.253], [7.227, 2.536, 11.495], [1.365, 4.904, 9.649], [0.21, 0.228, 9.647], [8.837, 1.728, 7.516], [5.156, 6.067, 6.176], [8.263, 9.516, 9.072], [6.666, 4.734, 7.915], [5.213, 7.354, 9.373], [7.453, 4.8, 14.459], [4.788, 8.552, 5.629], [7.571, 1.084, 13.679], [2.598, 4.911, 10.785], [4.737, 2.256, 7.395], [8.608, 0.302, 11.374], [1.644, 3.34, 8.927], [6.424, 5.077, 6.321], [7.311, 1.017, 12.076], [6.846, 8.199, 12.578], [2.281, 9.455, 10.546], [3.175, 4.789, 15.076], [8.926, 6.031, 8.186], [8.643, 1.626, 9.123], [3.774, 10.405, 6.901], [5.703, 9.034, 11.89], [6.79, 4.094, 11.497], [4.245, 7.67, 8.133], [7.83, 5.786, 5.821], [8.086, 8.67, 15.279], [1.404, 4.589, 6.685], [8.086, 6.208, 15.07], [0.605, 7.182, 13.806], [8.938, 6.659, 6.676], [8.978, 0.225, 6.904], [4.24, 8.837, 12.746], [2.813, 1.052, 8.983], [10.442, 2.626, 12.92], [1.801, 0.362, 10.036], [1.868, 1.376, 11.396], [4.079, 5.251, 11.281], [2.068, 7.705, 13.225], [8.029, 9.513, 7.461], [9.723, 6.303, 17.245], [9.739, 1.011, 22.89], [4.491, 8.844, 21.788], [0.992, 7.405, 23.313], [6.24, 1.009, 22.89], [0.742, 2.616, 17.984], [9.739, 6.26, 22.888], [0.921, 6.45, 19.165], [2.741, 7.728, 21.496], [7.988, 8.847, 21.792], [2.74, 6.257, 22.886], [5.921, 7.028, 16.93], [0.986, 4.965, 23.255], [0.99, 3.594, 21.787], [9.701, 9.986, 19.132], [7.985, 4.967, 23.262], [2.965, 9.996, 19.153], [6.503, 3.951, 17.618], [7.991, 2.159, 23.316], [9.612, 0.385, 15.169], [6.24, 2.48, 21.5], [7.925, 9.308, 19.723], [7.991, 7.408, 23.316], [4.489, 7.406, 23.314], [7.988, 3.597, 21.79], [0.912, 2.973, 15.923], [7.298, -0.064, 15.436], [1.142, 7.584, 17.145], [4.623, 8.916, 19.699], [2.74, 2.477, 21.495], [4.488, 2.156, 23.314], [4.096, 2.158, 18.252], [7.985, -0.282, 23.264], [9.728, -0.242, 21.305], [4.12, 2.25, 16.083], [4.435, 6.259, 19.264], [0.992, 2.156, 23.314], [2.735, -0.247, 21.304], [2.684, 5.328, 19.0], [9.647, 8.726, 17.643], [5.173, 4.086, 11.61], [4.796, 8.794, 16.597], [9.692, 1.377, 18.442], [2.588, 6.195, 17.248], [2.189, 1.257, 18.378], [0.99, 8.844, 21.788], [9.738, 7.732, 21.5], [6.235, -0.243, 21.304], [0.986, -0.285, 23.257], [4.49, 3.595, 21.787], [2.736, 5.003, 21.303], [4.542, 3.732, 19.521], [6.808, 9.414, 17.367], [6.24, 6.257, 22.889], [6.234, 5.006, 21.302], [6.092, 5.314, 19.241], [1.185, 0.222, 13.556], [1.036, 9.303, 19.608], [4.49, -0.286, 23.26], [7.719, 1.766, 16.46], [6.241, 7.73, 21.501], [6.973, 1.579, 18.968], [9.727, 5.007, 21.303], [9.649, 5.394, 19.114], [6.084, -0.268, 19.224], [9.739, 2.481, 21.5], [2.74, 1.008, 22.887], [7.978, 7.528, 16.959], [4.489, 4.964, 23.259], [5.973, 0.144, 11.814], [9.479, 3.817, 17.606], [0.883, 3.85, 19.54], [2.674, 3.629, 17.585], [9.187, 2.089, 14.37], [4.094, 7.473, 15.011], [7.82, 6.394, 18.937], [9.882, 5.158, 15.679], [2.897, 8.728, 17.567], [7.847, 2.774, 17.956], [2.455, 2.468, 13.754], [8.689, 3.83, 14.879], [5.965, 4.588, 14.88], [4.615, 0.127, 17.663], [2.399, 9.563, 12.368], [10.223, 8.596, 13.722], [2.729, 3.173, 15.457], [4.795, 5.788, 15.794], [5.455, 9.921, 15.126], [9.816, 4.491, 12.116], [1.152, 9.194, 15.784], [8.077, 3.847, 19.663], [8.33, 7.62, 13.606]]}, "run_times": ["melt and quench of 2 cells with the learned potential PET-MAD, 64 runs (164 atoms): 1,999 to 5,488 s each on 4 vCPUs (AMD EPYC, Intel Xeon).", "r²SCAN relaxation, 128 runs (164 atoms): 104 to 896 s each on 16 vCPUs (AMD EPYC, Intel Xeon).", "HSE06 single point, 4 runs (164 atoms): 408 to 715 s each on 16 vCPUs (AMD EPYC, Intel Xeon)."]}